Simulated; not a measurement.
{"property": "adsorption energy", "adsorbate": "HfCl4", "adsorbate_name": "hafnium tetrachloride", "adsorbate_formula": "Cl4Hf", "surface": "Mo(110), with half a layer of O in threefold hollows (2×1)", "series": ["Adsorption of compounds of Hf on Mo(110), with half a layer of O in threefold hollows (2×1), changing the ligands", "Adsorption of the compounds MCl4 on Mo(110), with half a layer of O in threefold hollows (2×1), changing the central atom M", "Adsorption of HfCl4 on metals with adsorbed O, changing the metal, with its usual cover of O", "Adsorption of HfCl4 on the metals, nitrides and oxides that meet in selective deposition, changing the surface"], "definition": "The energy of the slab with one adsorbate, less those of the relaxed clean slab and the free adsorbate, so that a negative one means binding. It has no zero-point, thermal or spin–orbit term.", "method": "Plane-wave PAW DFT, with a dipole correction and Gaussian smearing of 0.2 eV, extrapolated to none. r²SCAN+rVV10 relaxed the slabs at a cutoff of 570 eV with a Γ-centred 3×3 mesh. rev-vdW-DF2 and vdW-DF2 each relaxed the lowest structure and its references again, with no search of its own (so a looser form may be lower in it) and with the slab scaled to its own lattice, at 510 eV (570 for vdW-DF2). The free adsorbate is in a box, at Γ with 0.01 eV of smearing. The DFT code's cutoffs are the middle of a smooth edge, and its single points have its search for lower electronic states. The slab's runs have no spin.", "slab": "The slab was cut from the bulk crystal, with 4 atomic layers. The lowest 2 are held at the bulk's places. Its cell has 64 Mo and 8 O, and one adsorbate on one side, which is 0.89 per nm².", "search": "The learned potential PET-MAD with D3 and another learned potential proposed poses from 208 starts and 48 further moves. DFT took a few steps in 12 trials, and went on to relax 3. The search was for the whole molecule, and didn't look for its reactions, whose products may lie much lower. Starts were put in contact, so a barrier may lie between the gas and a structure here.", "known_errors": "This sort of face wasn't checked against measurements. On others r²SCAN+rVV10 mostly bound small adsorbates too strongly, with mean errors of 23% for atoms, radicals and CO on bare metals, 31% for other molecules there and 41% on bare conducting compounds. Against the RPA on its own structures, on Cu, Ru, Mo and TiN, r²SCAN+rVV10 bound molecules more strongly by 0.42 eV on average (44%, in 38 cases), and atoms and radicals by 0.45 eV (12%, in 17). rev-vdW-DF2 did so by 21% and 13%. In 70 random cases, two searches that were at least as thorough as this one differed by over 0.05 eV in five (by up to 1.2 eV, or about 50%), and in a sixth only one of them found a minimum with the molecule whole. So a lower structure is missed in a few per cent or more. In 25 cases, 1.3 to 2 times the area moved the energy by 0.02 eV on average (1%), and 0.19 at most. On ten metallic faces two more held layers moved CO's and O's energies by 0.06 eV on average (2%), and by 0.13 at most.", "notes": ["The pattern of O is borrowed from W(110)."], "adsorption_energy_eV": {"r²SCAN+rVV10": -2.45, "rev-vdW-DF2": -2.06, "vdW-DF2": -1.59}, "agreement": "The 3 functionals agree on the sign. They span 0.86 eV, or 35% of r²SCAN+rVV10's value.", "lower_product_from_another_start": {"about": "So in r²SCAN+rVV10 the whole adsorbate is at best metastable. The barrier to this wasn't calculated and may be high, and other products may lie lower.", "binding": "It is split into Cl3Hf (bonded to the surface's Mo and O) and Cl (bonded to the surface's Mo). Within the adsorbate 1 Hf–Cl bond opened.", "energy_from_the_same_zero_eV": {"r²SCAN+rVV10": -2.8, "rev-vdW-DF2": -2.36, "vdW-DF2": -1.52}}, "log10_of_the_desorption_rate_per_s": {"about": "Only an estimate, which takes the binding energy for the barrier. Its prefactor of 1e16 per second is assumed, and could be off by two or three powers of ten. Each 0.1 eV of error in the energy is about another, and r²SCAN+rVV10 mostly binds too strongly, so the true rate is probably higher, and may lie outside the range. A reaction may come first.", "150 °C": {"r²SCAN+rVV10": -13, "range_over_the_functionals": [-13, -3]}, "300 °C": {"r²SCAN+rVV10": -6, "range_over_the_functionals": [-6, 2]}}, "in_r²SCAN+rVV10": {"geometry": {"about": "A bond here is a distance within 0.4 Å of the sum of two covalent radii, or 0.3 Å with H.", "binding": "Its Hf is bonded to 2 O of the surface; 1 of its Cl is bonded to 2 Mo of the surface; 1 of its Cl is bonded to 1 Mo of the surface.", "bonds_to_the_surface": {"adsorbate Hf (which had bonds to 4 Cl) to surface O (which had bonds to 3 Mo)": {"ang": [2.16, 2.19], "bond_index_ICOBI": [0.45, 0.44]}, "adsorbate Cl (which had bonds to 1 Hf) to surface Mo (which had 1 O among its neighbours)": {"ang": [2.6, 2.65], "bond_index_ICOBI": [0.27, 0.26]}, "adsorbate Cl (which had bonds to 1 Hf) to surface Mo (which had 2 O among its neighbours)": {"ang": [2.89], "bond_index_ICOBI": [0.11]}}, "height_of_its_lowest_Cl_over_the_outermost_O_ang": 1.25, "its_most_changed_bonds_free_and_adsorbed_ang": {"Hf–Cl": [[2.3, 2.57], [2.3, 2.479], [2.3, 2.329], [2.3, 2.326]]}, "largest_move_in_the_slab_but_for_H_ang": {"O": 0.17}, "shortest_distance_to_its_periodic_images_ang": 6.08}, "parts_of_the_energy_eV": {"straining_the_slab": 0.54, "straining_the_adsorbate": 1.41, "between_its_periodic_images_without_the_slab": 0.0, "joining_the_two_in_those_shapes": -4.4}, "rVV10's_term_within_the_whole_eV": -0.69, "bader_charges_e": {"net_on_the_adsorbate's_atoms": 0.05, "at_its_closest_bonds_before_and_after": {"adsorbate Hf (which had bonds to 4 Cl)": [2.39, 2.52], "surface O (which had bonds to 3 Mo)": [-1.09, -1.23], "surface Mo (which had 1 O among its neighbours)": [0.37, 0.52], "adsorbate Cl (which had bonds to 1 Hf)": [-0.6, -0.63]}}, "dipole_of_the_free_adsorbate_debye": 0.01, "work_function_clean_and_covered_eV": [5.17, 5.66], "d_band_centre_of_the_clean_site_from_the_fermi_level_eV": {"Mo": -0.37}, "vibrations": {"about": "Harmonic and unscaled. The slab is fixed but for atoms bonded to the adsorbate (unless 6.5 or more times as heavy as their partner), so some modes are partly the slab's. The zero-point change is with all of it fixed. The adsorbed list has only modes with over 12% of their kinetic energy on the adsorbate, so it may lack the Hf–O stretching against the surface, in which mostly the slab's lighter atom moves. Modes against the surface are rough, and those under 100 cm⁻¹ aren't listed.", "free_per_cm": [398, 396, 396, 383, 103, 103, 103, 103, 103], "adsorbed_per_cm": [373, 365, 359, 275, 235, 231, 219, 203, 181, 160, 149, 132, 124, 121, 102], "change_of_zero_point_energy_on_adsorption_eV": 0.02}, "structure": {"about": "In Å, from the slab's nearest atom, with z along the outward normal.", "cell_ang": [[10.891, 0.0, 0.0], [-3.63, 10.268, 0.0], [0.0, 0.0, 29.0]], "adsorbate": ["Hf 0.37 -1.25 1.72", "Cl 0.69 -3.08 3.13", "Cl -2.06 -1.54 1.35", "Cl 0.29 0.54 3.21", "Cl 2.81 -0.65 1.18"], "nearest_atoms_of_the_slab": ["O 0.00 0.00 0.00", "O 0.76 -2.54 0.00", "Mo 3.88 -0.90 -1.18", "Mo -1.62 -0.89 -1.18", "Mo 1.31 -0.92 -1.28", "O 5.39 0.01 -0.09", "O -4.69 -2.61 -0.12", "Mo -4.17 -0.97 -1.24", "Mo 2.99 1.76 -1.31", "Mo -3.26 -3.55 -1.23", "Mo -0.67 -3.44 -1.29", "Mo 2.18 -3.53 -1.21", "O 4.42 2.55 -0.11"]}}, "as_the_other_functionals_relaxed_it": {"rev-vdW-DF2": {"lattice_longer_by_percent": 0.1, "bond_from_its_Hf_to_O_ang": 2.17}, "vdW-DF2": {"lattice_longer_by_percent": 2.7, "binding": "Its Hf is bonded to 2 O of the surface; 2 of its Cl are each bonded to 1 Mo of the surface.", "bond_from_its_Hf_to_O_ang": 2.23}}, "orbital_levels_from_the_vacuum_eV": {"about": "An empty level within 1.2 eV of the vacuum is left out.", "r²SCAN+rVV10": {"free_adsorbate": {"highest_filled": -8.66, "lowest_empty": -2.77}}}, "runs_below": "They are those on the slab with its adsorbate, and any that ran out of memory. The references' had like inputs, and are left out with their warnings. The first steps were stopped after six on purpose, which the DFT code can call a failure.", "run_times": ["relaxations with a learned potential, and not DFT (77 atoms): 22 s on one shared H100.", "search for poses with the learned potential PET-MAD-S 1.6.0 and D3 (77 atoms): 641 s on 16 vCPUs (AMD EPYC).", "r²SCAN+rVV10 first steps from several poses in the DFT code, 4 runs (77 atoms): 637 to 1,521 s each on 8 vCPUs (AMD EPYC, Intel Xeon).", "r²SCAN+rVV10 relaxation, 3 runs (77 atoms): 277 to 358 s each on 8 vCPUs (AMD EPYC).", "r²SCAN+rVV10 forces at displaced structures, for vibrations, in the DFT code (77 atoms): 10,086 s on 8 vCPUs (AMD EPYC).", "r²SCAN+rVV10 single point, 3 runs (77 atoms): 200 to 461 s each on 16 vCPUs (AMD EPYC).", "run in the DFT code that needed more memory, 3 runs: 122 to 353 s each on 8 vCPUs (AMD EPYC).", "rev-vdW-DF2 relaxation, 2 runs (77 atoms): 362 to 380 s each on 8 vCPUs (AMD EPYC).", "rev-vdW-DF2 single point, 2 runs (77 atoms): 55 to 161 s each on 16 vCPUs (AMD EPYC, Intel Xeon).", "vdW-DF2 relaxation, 2 runs (77 atoms): 288 to 388 s each on 16 vCPUs (AMD EPYC).", "vdW-DF2 single point, 2 runs (77 atoms): 77 to 88 s each on 16 vCPUs (AMD EPYC)."]}